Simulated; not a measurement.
{"formula": "CrMoSe2S2", "space_group": "P-6m2", "property": "altermagnetism and spin splitting", "method": {"name": "r²SCAN+rVV10", "program": "dft", "known_error": "Its classing of a given order agreed with a second analysis for all 137 antiferromagnets in our tests, so it is as sure as the calculated order and structure."}, "notes": ["These values belong to the calculated collinear order, which may well not be the real one, and another order would have others.", "The remaining notes are on the crystal's structure and ground state.", "r²SCAN+rVV10 can choose the wrong magnetic order, or give one to a crystal that really has none."], "caution": "The crystal's structure or ground state is in some doubt; see the notes after the results.", "structure": {"cell": {"a": 3.221, "c": 12.692}, "sites": [["Cr", "1a", 0, 0, 0], ["Mo", "1d", "1/3", "2/3", 0.5], ["Se", "2h", "1/3", "2/3", 0.1254], ["S", "2g", 0, 0, 0.3786]], "relaxed_in": "r²SCAN+rVV10", "starting_structure": "a calculated one, made by putting other elements into a structure from the Materials Project or the Crystallography Open Database and relaxing it with the learned potential PET-OMat"}, "values": {"is_altermagnet": false, "largest_spin_moment_within_a_sphere_μB": 2.07}, "ground_state": {"method": "r²SCAN+rVV10", "program": "dft", "energy_above_hull_meV_per_atom": 89, "magnetic_order": "antiferromagnetic"}, "notes_on_the_results": {"notes": ["In the calculated order, spins are opposed in 2/3 of the Cr–Cr pairs at 3.22 Å. The real crystal's pattern can be another.", "It isn't an altermagnet, since a translation takes one spin's atoms to the other's, which makes the two spins' bands the same at every k-point. None of the orders that were searched is one.", "The remaining notes are on the crystal's structure and ground state.", "The crystal's relaxation moved far from the starting structure.", "The crystal's relaxation began in space group Amm2 with 6 atoms in the primitive cell, and ended within 0.03 Å of the higher symmetry of space group P-6m2.", "Calculated moments can open a gap as narrow as this crystal's in one that is really a metal, as r²SCAN's do in TaSe₂, though a real gap may also be wider."]}}